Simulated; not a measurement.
{"material": "ZrO2 with Ba on 6.25% of the cation sites and Mo on 6.25% of the cation sites, stress-free", "series": ["Fluorite oxides with 2 Ba on cation sites and 2 Mo on cation sites, in a cell of 32 formula units, stress-free: the host changes", "ZrO2 with 2 X on cation sites and 2 Mo on cation sites, in a cell of 32 formula units, stress-free: the element X changes", "ZrO2 with n Ba on cation sites and n Mo on cation sites, in a cell of 32 formula units, stress-free: the number n changes"], "method": "Plane-wave PAW DFT in our DFT code, with static nuclei, in a neutral periodic cell of 32 formula units, Zr28Ba2Mo2O64. Structures were searched with the learned potential PET-MAD, which also proposed the steps, and relaxed on r²SCAN+rVV10's forces at the k-point (¼, ¼, ¼). Values in r²SCAN, PBEsol and LDA are each relaxed again in that functional, on its own lattice, and HSE06's are single points on the r²SCAN+rVV10 structures. Energies, gaps and charges are taken on four k-points that include Γ, after a search for lower electronic states, which also tries spin in the main method, and in the others if the gap is narrow. A gap is between the last filled and the first empty level there, a defect's included. The smooth cutoff is centred at 570 eV, or 510 eV in HSE06. The cell's edges are free and its angles held, but for the monoclinic phase's own. The polar phase's long axis is a, its polar and spacer layers alternate along b, and its polar axis is c. Space groups are those of the pure oxides. Each phase was tested for a plateau by relaxing its atoms further, towards 0.001 eV/Å, and then its cell if they moved, and any fall of over 0.5 meV per formula unit was kept. The cations are in one fixed quasi-random arrangement. Coordinations are Hoppe's effective ones, with their weighted bond lengths. The search for the tetragonal phase leans against forms in which Hf and Zr lose their eighth bond, and of two searches for a sevenfold phase, one that keeps it whole is preferred to one that half collapses. Two cells' levels are lined up by the mean electrostatic potential at their O atoms. There is no vibrational, surface or interface energy.", "known_errors": ["The checks against measurements give mean differences, for r²SCAN+rVV10 unless another method is named. Our marks were set beforehand. A value's is in brackets, and changes between compositions or stresses have to be within 50% of their size, with 80% going the right way.", "The polar phase's lattice constants, against measured ones of HfO2 with Ce, Y or Zr and of ZrO2: 0.6% off on 16 values (mark 1%). This met our marks.", "The HSE06 gap, against a film of Hf0.5Zr0.5O2: 6% too high on 1 value (mark 10%). This met our marks.", "The tetragonal phase's energy over the monoclinic's at 0 K, against the heats of that change in hot HfO2 and ZrO2: 28% too high on 2 values (mark 30%); the change is 98% off. This missed our marks.", "Whether the dopants with which one lab found a high remanent polarisation (Y, La, Sr, Ba, Nd, Sm and Er) favour polar over monoclinic HfO2, at 6.25%, more than those with a low one (Al, Ga, In, Mg, Co and Ni): 42 of 42 pairs go the right way. This met our marks. The order within either group wasn't tested.", "Which way HfO2's phases move with more Y, Sr, Ba, Mg or Ce, against experiment: 5 of 6 go the right way. This met our marks. The wrong one is Mg's.", "Other dopants weren't checked, nor the effects of vacancies or strain.", "VASP's r²SCAN+rVV10 differs by 6% on 23 energies (of 36 meV per formula unit on average).", "In undoped crystals, on 33 energies (of 47 meV per formula unit on average), the differences from the RPA are 6% for r²SCAN+rVV10, 33% for r²SCAN, 13% for PBEsol, 35% for LDA and 50% for HSE06.", "A doped cell's stress-free phases are searched twice, the second time harder. So a lower form may remain.", "Another quasi-random arrangement of the dopants changed 84 energies between phases by 24% on average, and 28 meV per formula unit at most."], "doubts": ["Some of these results are doubtful; see the notes after them."], "energy_over_the_monoclinic_phase_meV_per_formula_unit": {"antipolar orthorhombic (Pbca)": {"r²SCAN+rVV10": 7.1, "r²SCAN": 33.2, "PBEsol": 21.8, "LDA": 0.6, "HSE06": 57.3, "methods_agree_on_the_sign": "too close to tell"}, "tetragonal (P4₂/nmc)": {"r²SCAN+rVV10": -25.3, "r²SCAN": -5.3, "PBEsol": -7.9, "LDA": -29.5, "HSE06": 10.2, "methods_agree_on_the_sign": "no"}}, "lowest_of_these": {"r²SCAN+rVV10": "tetragonal", "r²SCAN": "tetragonal", "PBEsol": "tetragonal", "LDA": "tetragonal", "HSE06": "monoclinic"}, "r²SCAN+rVV10_over_the_polar_phase_in_two_other_quasi_random_arrangements_searched_once_meV_per_formula_unit": [{"monoclinic": -10.7, "antipolar": -7.7, "tetragonal": -36.8}, {"monoclinic": -4.7, "antipolar": -10.2, "tetragonal": -13.8, "Pbcn": 33.2}], "phases": {"polar orthorhombic (Pca2₁)": {"search": "PET-MAD relaxed 27 starts, of which 0 kept this phase, and r²SCAN+rVV10 refined 2.", "not_found": "In r²SCAN+rVV10 it relaxed to a structure nearer to the tetragonal phase. It ended 0.26 Å rms from the pure tetragonal phase, with 0 atoms over 0.7 Å from its sites, and 13% of the way to the monoclinic phase. That end lies at -25.3 meV per formula unit from the monoclinic phase."}, "monoclinic (P2₁/c)": {"search": "PET-MAD relaxed 51 starts, of which 51 kept this phase, and r²SCAN+rVV10 refined 2.", "r²SCAN+rVV10": {"a_b_c_A": [5.448, 5.202, 5.181], "angles_deg": [90.0, 90.0, 97.2], "volume_per_cation_site_A3": 36.42, "by_element": {"Ba": {"coordination": 6.7, "bond_A": 2.512, "bader_charge_e": 1.55}, "Zr": {"coordination": 6.2, "bond_A": 2.13, "bader_charge_e": 2.68}, "Mo": {"coordination": 5.0, "bond_A": 1.882, "bader_charge_e": 2.87}, "O": {"coordination": 3.0, "bond_A": 2.104, "bader_charge_e": -1.31}}}, "r²SCAN": {"a_b_c_A": [5.467, 5.219, 5.195], "angles_deg": [90.0, 90.0, 97.3]}, "PBEsol": {"a_b_c_A": [5.412, 5.193, 5.199], "angles_deg": [90.0, 90.0, 98.0]}, "LDA": {"a_b_c_A": [5.299, 5.126, 5.205], "angles_deg": [90.0, 90.0, 98.5]}, "gap_eV": {"r²SCAN+rVV10": 2.43, "r²SCAN": 2.42, "PBEsol": 2.04, "LDA": 1.7, "HSE06": 3.42}}, "antipolar orthorhombic (Pbca)": {"search": "PET-MAD relaxed 51 starts, of which 51 kept this phase, and r²SCAN+rVV10 refined 2.", "r²SCAN+rVV10": {"a_b_c_A": [5.28, 5.085, 5.133], "volume_per_cation_site_A3": 34.45, "by_element": {"Ba": {"coordination": 7.1, "bond_A": 2.512, "bader_charge_e": 1.55}, "Zr": {"coordination": 6.6, "bond_A": 2.149, "bader_charge_e": 2.68}, "Mo": {"coordination": 6.3, "bond_A": 1.972, "bader_charge_e": 2.85}, "O": {"coordination": 3.2, "bond_A": 2.129, "bader_charge_e": -1.31}}}, "r²SCAN": {"a_b_c_A": [5.292, 5.101, 5.151]}, "PBEsol": {"a_b_c_A": [5.266, 5.076, 5.121]}, "LDA": {"a_b_c_A": [5.226, 5.037, 5.075]}, "gap_eV": {"r²SCAN+rVV10": 1.78, "r²SCAN": 1.81, "PBEsol": 1.52, "LDA": 1.49, "HSE06": 2.76}}, "tetragonal (P4₂/nmc)": {"search": "PET-MAD relaxed 59 starts, of which 59 kept this phase, and r²SCAN+rVV10 refined 4.", "r²SCAN+rVV10": {"a_b_c_A": [5.249, 5.17, 5.139], "volume_per_cation_site_A3": 34.86, "by_element": {"Ba": {"coordination": 7.9, "bond_A": 2.555, "bader_charge_e": 1.55}, "Zr": {"coordination": 6.5, "bond_A": 2.147, "bader_charge_e": 2.69}, "Mo": {"coordination": 4.1, "bond_A": 1.807, "bader_charge_e": 2.81}, "O": {"coordination": 2.9, "bond_A": 2.112, "bader_charge_e": -1.31}}, "rms_shift_from_the_pure_phase_A": 0.26, "share_of_Hf_and_Zr_with_eight_bonds_of_those_that_vacancies_allow": 0.75}, "r²SCAN": {"a_b_c_A": [5.272, 5.181, 5.153]}, "PBEsol": {"a_b_c_A": [5.227, 5.159, 5.127]}, "LDA": {"a_b_c_A": [5.167, 5.119, 5.082]}, "gap_eV": {"r²SCAN+rVV10": 2.55, "r²SCAN": 2.59, "PBEsol": 2.26, "LDA": 2.21, "HSE06": 3.56}}, "non-polar orthorhombic (Pbcn)": {"search": "PET-MAD relaxed 27 starts, of which 0 kept this phase, and r²SCAN+rVV10 refined 2.", "not_found": "In r²SCAN+rVV10 it relaxed to a structure nearer to the tetragonal phase. It ended 0.26 Å rms from the pure tetragonal phase, with 0 atoms over 0.7 Å from its sites, and 13% of the way to the monoclinic phase. That end lies at -25.3 meV per formula unit from the monoclinic phase."}}, "r²SCAN+rVV10_structure_of_the_polar_start's_end": {"cell_A": [[10.497, 0.0, 0.0], [0.0, 10.341, 0.0], [0.0, 0.0, 10.278]], "fractional_positions": {"Ba": "0.0042 0.9914 0.0230; 0.5009 0.4987 0.5208", "Zr": "0.9855 0.0109 0.5200; 0.9925 0.2484 0.2652; 0.0089 0.2494 0.7696; 0.9988 0.4882 0.0188; 0.9968 0.5068 0.5172; 0.9919 0.7526 0.2764; 0.0067 0.7411 0.7791; 0.2573 0.9871 0.2599; 0.2481 0.0036 0.7671; 0.2518 0.2422 0.0211; 0.2450 0.2415 0.5219; 0.2424 0.4964 0.7749; 0.2621 0.7388 0.0205; 0.2215 0.7738 0.5192; 0.5082 0.0076 0.0222; 0.4860 0.9989 0.5142; 0.5046 0.2496 0.2681; 0.4934 0.2451 0.7695; 0.5070 0.5003 0.0186; 0.5100 0.7525 0.2665; 0.7435 0.0007 0.2743; 0.7504 0.0089 0.7734; 0.7437 0.2501 0.0192; 0.7448 0.2471 0.5304; 0.7586 0.5002 0.2665; 0.7603 0.4978 0.7659; 0.7528 0.7539 0.0121; 0.7549 0.7534 0.5145", "Mo": "0.2538 0.4847 0.2713; 0.5096 0.7493 0.7689", "O": "0.1543 0.1218 0.1661; 0.0845 0.1650 0.4174; 0.1380 0.1116 0.6441; 0.1305 0.1457 0.8865; 0.1022 0.3537 0.1371; 0.1507 0.4073 0.3896; 0.0985 0.3681 0.6355; 0.1493 0.3824 0.9001; 0.1758 0.5858 0.1536; 0.0966 0.6533 0.4096; 0.1562 0.6224 0.6492; 0.1022 0.6289 0.9124; 0.1340 0.8276 0.1601; 0.1329 0.9079 0.3993; 0.0820 0.8642 0.6360; 0.1690 0.8604 0.8786; 0.3954 0.1415 0.1443; 0.3379 0.0933 0.4082; 0.3888 0.1353 0.6426; 0.3636 0.0934 0.9001; 0.3515 0.3983 0.1503; 0.3735 0.3378 0.3862; 0.3429 0.3705 0.6655; 0.4078 0.3414 0.9208; 0.4208 0.6530 0.1251; 0.3381 0.6021 0.3628; 0.3990 0.6633 0.6728; 0.3487 0.5874 0.9093; 0.3598 0.8961 0.1168; 0.3836 0.8481 0.3862; 0.3344 0.8993 0.6244; 0.4126 0.8393 0.8817; 0.6386 0.1206 0.1342; 0.5893 0.1159 0.3815; 0.6365 0.1077 0.6314; 0.6076 0.1387 0.8896; 0.5984 0.3737 0.1498; 0.6622 0.3610 0.3874; 0.6225 0.3541 0.6723; 0.6579 0.4039 0.9129; 0.6654 0.6131 0.1211; 0.6253 0.6368 0.3675; 0.6601 0.6421 0.6546; 0.5948 0.6463 0.8868; 0.6040 0.8813 0.1595; 0.6351 0.8817 0.4172; 0.5791 0.8748 0.6711; 0.6498 0.8968 0.9141; 0.8700 0.1340 0.1682; 0.8400 0.1180 0.4108; 0.8911 0.1415 0.6514; 0.8504 0.1383 0.8916; 0.8513 0.3798 0.1257; 0.9095 0.3883 0.3753; 0.8503 0.3953 0.6199; 0.9058 0.3826 0.8727; 0.9210 0.6125 0.1577; 0.8567 0.6242 0.4018; 0.9055 0.6343 0.6478; 0.8531 0.6179 0.9037; 0.8433 0.8576 0.1532; 0.8883 0.8778 0.3893; 0.8290 0.9029 0.6224; 0.8797 0.8603 0.8641"}}, "notes_on_the_results": {"doubts": ["The cell that is listed as the monoclinic phase is strongly distorted, and lies 29% of the way to the tetragonal phase."]}, "run_times": ["one phase's search with PET-MAD, and its r²SCAN+rVV10 relaxations in our DFT code, 20 runs (96 atoms): 163 to 1,026 s each on 8 vCPUs (AMD EPYC, AMD EPYC 9755, Intel Xeon).", "tighter r²SCAN+rVV10 relaxations of the phases in our DFT code, 12 runs (96 atoms): 51 to 93 s each on 8 vCPUs (AMD EPYC 9755).", "r²SCAN+rVV10 single points in our DFT code, with a search for lower electronic states and Bader charges (96 atoms): 804 s on 8 vCPUs (AMD EPYC 9755).", "the phases, bands and saddle relaxed again in r²SCAN, in our DFT code, with steps from PET-MAD (96 atoms): 182 s on 8 vCPUs (AMD EPYC 9755).", "tighter r²SCAN relaxations of the phases in our DFT code (96 atoms): 159 s on 8 vCPUs (AMD EPYC 9755).", "r²SCAN single points in our DFT code, with a search for lower electronic states (96 atoms): 304 s on 8 vCPUs (Intel Xeon 6975P-C).", "the phases, bands and saddle relaxed again in PBEsol, in our DFT code, with steps from PET-MAD (96 atoms): 195 s on 8 vCPUs (AMD EPYC 9755).", "tighter PBEsol relaxations of the phases in our DFT code (96 atoms): 136 s on 8 vCPUs (AMD EPYC 9755).", "PBEsol single points in our DFT code, with a search for lower electronic states (96 atoms): 50 s on 8 vCPUs (AMD EPYC 9755).", "the phases, bands and saddle relaxed again in LDA, in our DFT code, with steps from PET-MAD (96 atoms): 288 s on 8 vCPUs (AMD EPYC 9755).", "tighter LDA relaxations of the phases in our DFT code (96 atoms): 128 s on 8 vCPUs (AMD EPYC 9755).", "LDA single points in our DFT code, with a search for lower electronic states (96 atoms): 65 s on 8 vCPUs (AMD EPYC 9755).", "HSE06 single points in our DFT code, with a search for lower electronic states (96 atoms): 26 s on one H100.", "r²SCAN+rVV10 single points in our DFT code, with a search for lower electronic states, 2 runs (96 atoms): 185 to 251 s each on 8 vCPUs (AMD EPYC 9755)."]}